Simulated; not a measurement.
{"formula": "Sr2Si2Se5", "space_group": "P2_1/c", "property": "relaxed structure and formation energy", "method": {"name": "r²SCAN+rVV10", "program": "dft"}, "notes": ["A learned potential took the relaxation's first steps, and DFT finished it. No distortion of lower symmetry was looked for, except any that an order of spins or orbitals brings, so the crystal may be unstable against one.", "The hull is built from a list of measured and predicted phases of these elements, in the same method. Most of those were relaxed by a learned potential and then loosely by DFT, which in a few left the potential's cell as it was.", "A label such as Sr1 counts that element's sites, in the structure's order.", "The formation energy is relative to fcc Sr (ferromagnetic in r²SCAN+rVV10, unlike the real metal; the moments lower that metal by about 8 meV per Sr atom), diamond Si and trigonal Se.", "Our list of phases has no other structure of this formula, so none was compared.", "The gap in r²SCAN+rVV10 is typically 20 to 30% too narrow, by our tests."], "structure": {"cell": {"a": 8.367, "b": 12.18, "c": 12.033, "beta": 130.97}, "sites": [["Sr", "4e", 0.0165, 0.1614, 0.4681], ["Sr", "4e", 0.4546, 0.6987, 0.521], ["Si", "4e", 0.161, 0.0507, 0.1583], ["Si", "4e", 0.49, 0.0174, 0.6911], ["Se", "4e", 0.0735, 0.2001, 0.2193], ["Se", "4e", 0.0937, 0.0845, 0.9386], ["Se", "4e", 0.2602, 0.5557, 0.9646], ["Se", "4e", 0.3311, 0.5086, 0.2872], ["Se", "4e", 0.4732, 0.7055, 0.7935]], "relaxed_in": "r²SCAN+rVV10", "before_relaxation": {"source": "a guess, made by putting other elements into another crystal's structure, and relaxing or resizing it with learned potentials", "space_group": "P2_1/c", "cell": {"a": 8.457, "b": 12.276, "c": 12.201, "beta": 131.11}, "sites": [["Sr", "4e", 0.0153, 0.1594, 0.4647], ["Sr", "4e", 0.4587, 0.7027, 0.5245], ["Si", "4e", 0.1634, 0.052, 0.1541], ["Si", "4e", 0.49, 0.0156, 0.6972], ["Se", "4e", 0.0752, 0.1982, 0.2168], ["Se", "4e", 0.0817, 0.086, 0.9331], ["Se", "4e", 0.2634, 0.5576, 0.9735], ["Se", "4e", 0.3341, 0.5095, 0.2929], ["Se", "4e", 0.482, 0.7025, 0.7984]]}}, "values": {"formation_energy_eV_per_atom": -1.354, "energy_above_hull_meV_per_atom": 0, "cohesive_energy_eV_per_atom": 4.36, "band_gap_eV": 2.35, "gap_is_direct": false, "least_direct_gap_eV": 2.5, "density_g_per_cm3": 4.49, "volume_Å3_per_atom": 25.72, "magnetic_order": "none", "dimensions_of_bonding": 3, "is_polar": false, "nearest_neighbours_Å": {"Si–Se": 2.25, "Sr–Se": 3.07}, "neighbours": {"Sr1": "9 Se at 3.11 to 3.56 Å and 1 Si at 3.47 Å", "Sr2": "8 Se (7 at 3.07 to 3.34 and 1 at 3.75 Å) [1 more Se at 4.25 Å]", "Si1": "3 Se (1 at 2.26, 1 at 2.31 and 1 at 2.35 Å) and 1 Si at 2.36 Å [SiSe₃, with angles of 96 and 110°]", "Si2": "3 Se (1 at 2.25, 1 at 2.28 and 1 at 2.30 Å) and 1 Si at 2.36 Å [SiSe₃, with angles of 101, 104 and 117°]", "Se1, Se4 and Se5": "1 Si at 2.26 to 2.30 Å and 4 Sr at 3.07 to 3.56 Å", "Se2": "2 Si at 2.31 and 2.35 Å (84° apart) and 2 Sr at 3.23 and 3.75 Å", "Se3": "1 Si at 2.25 Å and 3 Sr (1 at 3.18, 1 at 3.26 and 1 at 3.36 Å)"}, "lowest_mixture_of_other_formulas": [{"formula": "Sr2SiSe4", "space_group": "P2_1", "share_of_atoms": 0.778, "formation_energy_eV_per_atom": -1.618, "structure_is_from": "our own calculations"}, {"formula": "SiSe2", "space_group": "P2_1/c", "share_of_atoms": 0.167, "formation_energy_eV_per_atom": -0.504, "structure_is_by_analogy": true}, {"formula": "Si", "share_of_atoms": 0.056}], "energy_above_that_mixture_meV_per_atom": -11}, "notes_on_the_results": {"notes": ["Its formula gives only the ratio of its atoms. Judged by their distances, some form Si4Se10 groups.", "Through its 9 Se, Sr1 shares faces with 5 Sr and 1 Si, edges with 2 Si, and corners with 7 Sr and 3 Si. Through its 8 Se, Sr2 shares faces with 4 Sr, edges with 1 Sr and 1 Si, and corners with 7 Sr and 7 Si. Through its 3 Se, Si1 shares edges with 1 Sr and 1 Si, and corners with 6 Sr. Through its 3 Se, Si2 shares a face with 1 Sr, edges with 2 Sr, and corners with 4 Sr.", "The SiSe₂ in the mixture lies 15 meV per atom below a measured form, which is in space group Ibam (COD 2107125).", "The relaxed crystal is itself among the listed phases, one built by analogy with a form of Sr₂Ge₂Se₅.", "No moments survive from a start with parallel spins.", "The band gap is indirect, from the zone-boundary point k = (0.5, 0, 0) to a point near k = (0.33, 0, −0.33). The least direct gap lies at a point near k = (0.4, 0, −0.11). Here k is in the reciprocal axes of the conventional cell."], "on_the_method": {"known_error": "On compounds with a large volume per atom in our tests, it missed measured formation enthalpies by 0.06 eV per atom and volumes by 1.7% on average. Its competing phases and elements may have used any of our builds. Put on one zero, their energies agreed within 0.13 meV per atom in nine of ten, but about one magnetic run in fifty ended in another state."}}, "run_times": {"relaxation_and_ground_state": ["The learned potential PET-MAD, first guess at the structure, which DFT may not use (36 atoms): 9 s on 4 vCPUs (Intel Xeon).", "r²SCAN+rVV10 single point, 2 runs (36 atoms): 22 s (12 k-points, spin-polarised) and 23 s (54 k-points) on 16 vCPUs (AMD EPYC).", "r²SCAN+rVV10 relaxation (36 atoms, 12 k-points, 6 steps): 32 s on 16 vCPUs (AMD EPYC).", "r²SCAN+rVV10 single point with band energies, 3 runs (36 atoms, 12 k-points): from 24 s (bands at 15 k-points) to 52 s (bands at 56 k-points) on 16 vCPUs (AMD EPYC), summing to 2.0 min.", "Together these used 53 vCPU-minutes."]}}